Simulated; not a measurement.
{"formula": "Rb2NaVF6", "space_group": "R-3m", "property": "electric field gradients and quadrupole couplings", "method": {"name": "r²SCAN+U (U = 1 eV on V)", "program": "dft", "known_error": "In our tests on 74 crystals, none a known magnet or with a U, 83 quadrupole couplings lay typically 10% from the measured ones, but small ones can be far off, and in four salts with nearly degenerate d orbitals Fe's Mössbauer splittings were mostly 1.6 to 3 times too large."}, "notes": ["The gradients are for atoms at rest. Vzz is the tensor's principal value of largest size. A coupling is the size of eQVzz/h, for the isotope's tabulated quadrupole moment Q (Stone, IAEA, INDC(NDS)-0833, 2021).", "The gradients are those of the magnetic state, whose order, uneven filling of the orbitals or slight distortion can give a site a gradient or an asymmetry that the structure's symmetry forbids. Where it makes a site's atoms differ, the largest is given. An NQR line leaves out the hyperfine field of that order, which would split it.", "The remaining notes are on the crystal's structure and ground state.", "In our tests on five chlorides and bromides, the gap in r²SCAN with a U was up to 1.5 eV too narrow. We have tested no fluoride, whose gap may be several eV too narrow.", "r²SCAN+U can choose the wrong magnetic order, or give one to a crystal that really has none.", "With a U, an order of the d orbitals can distort a crystal far more than it really does."], "caution": "The crystal's structure or ground state is in some doubt; see the notes after the results.", "values": {"sites": {"Rb": {"Vzz_1e21_V_per_m2": 0.34, "asymmetry": 0.0, "isotope": "87Rb", "quadrupole_coupling_size_MHz": 1.11, "highest_NQR_line_MHz": 0.554}, "Na": {"Vzz_1e21_V_per_m2": -0.018, "asymmetry": 0.0, "isotope": "23Na", "quadrupole_coupling_size_MHz": 0.047, "highest_NQR_line_MHz": 0.023}, "V": {"Vzz_1e21_V_per_m2": 8.51, "asymmetry": 0.0, "isotope": "51V", "quadrupole_coupling_size_MHz": 10.7, "highest_NQR_line_MHz": 2.29}, "F": {"Vzz_1e21_V_per_m2": 5.76, "asymmetry": 0.35, "Vzz_axis": "towards a neighbouring V"}}}, "structure": {"cell": {"a": 5.963, "c": 14.672}, "sites": [["Rb", "6c", 0, 0, 0.2492], ["Na", "3a", 0, 0, 0], ["V", "3b", 0, 0, 0.5], ["F", "18h", 0.1539, 0.8461, 0.577]], "relaxed_in": "r²SCAN+U (U = 1 eV on V)", "starting_structure": "a measured one from the Crystallography Open Database"}, "ground_state": {"method": "r²SCAN+U", "program": "dft", "energy_above_hull_meV_per_atom": 0, "magnetic_order": "ferromagnetic", "kind_of_order_is_decided_in_this_method": false}, "notes_on_the_results": {"notes": ["By Löwdin's projections, F's p orbital along the axis of Vzz holds 1.85 electrons, and the two across it 1.94 each on average. These counts move charge from anions to cations, so they compare only between sites with like neighbours, and to about 0.03 electron. In our tests an imbalance of under 0.2 electron followed the gradient poorly.", "The remaining notes are on the crystal's structure and ground state.", "The crystal's structure is within 0.1 Å of space group Fm-3m.", "The crystal's relaxation began in space group Fm-3m with 10 atoms in the primitive cell, and didn't keep that symmetry.", "The magnetic order is undecided, since the lowest states are too close to rank with confidence.", "The gap depends on the order: in r²SCAN+U and on the same k-points, another state, with opposed spins and no net moment, has a gap that is 0.06 eV wider.", "The electrons with a U may settle in several states, and this is the lowest that a search found in this cell."]}, "run_times": {"this_property": ["r²SCAN+U single point with electric field gradients (10 atoms, 400 k-points, spin-polarised): 23 s on 4 vCPUs (AMD EPYC).", "r²SCAN+U single point (10 atoms, 400 k-points, spin-polarised): 32 s on 4 vCPUs (AMD EPYC).", "Together these used 3.7 vCPU-minutes."]}}